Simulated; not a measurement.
{"formula": "Ca2ZrTiSi2O10", "space_group": "P-1", "property": "point defect", "of": {"defect": "Al on Zr's site"}, "method": {"name": "HSE06 supercell at one k-point, with the atoms held where r²SCAN left them after a search in PBEsol, and corrected for its size", "program": "VASP 6.6.1, with our DFT code for the band gap and the permittivities, and pydefect 0.10.1 for the correction"}, "notes": ["Charges from +1 to −1 were calculated, in a supercell of 80 atoms whose images lie 10.2 Å apart. There, at one mean-value k-point, away from Γ, VASP relaxed nine defect structures with PBEsol, and then, with r²SCAN, the best at each charge that the defect held. A relaxation stops, often at its first step in the second functional, once it is predicted to gain under 4 meV more in the first or 8 meV in the second, and that gain is counted. One that runs out of steps may have up to 50 meV left. The size correction (after Kumagai and Oba) uses a static permittivity of 12 to 28 by axis.", "This Al has no valence electron left to give once the defect's charge is −1, so at +1 the further holes are on the host's atoms. Only the nearest neighbours are listed, so longer bonds may be left out.", "The remaining notes are on the crystal's structure and ground state.", "In a wide-gap oxide of Ti, V, Nb, Ta, Mo or W, the gap in r²SCAN is typically 0 to 15% below the measured edge of absorption, by our tests."], "caution": "Some of these results are doubtful; see the notes after them.", "structure": {"cell": {"a": 5.415, "b": 5.583, "c": 7.252, "alpha": 104.26, "beta": 102.65, "gamma": 106.41}, "sites": [["Ca", "2i", 0.3373, 0.6684, 0.7041], ["Zr", "1a", 0, 0, 0], ["Ti", "1b", 0, 0, 0.5], ["Si", "2i", 0.323, 0.6858, 0.2556], ["O", "2i", 0.0876, 0.9294, 0.7379], ["O", "2i", 0.0943, 0.6815, 0.3733], ["O", "2i", 0.2724, 0.3915, 0.1113], ["O", "2i", 0.323, 0.8888, 0.1289], ["O", "2i", 0.3894, 0.2396, 0.5691]], "relaxed_in": "r²SCAN", "starting_structure": "a calculated one from the Materials Project"}, "values": {"host_band_gap_eV": 5.01, "stable_charges": [1, 0, -1], "transition_levels": [{"charges": "+1/0", "above_valence_band_eV": 1.27, "below_conduction_band_eV": 3.75}, {"charges": "0/-1", "above_valence_band_eV": 1.36, "below_conduction_band_eV": 3.65}]}, "ground_state": {"method": "r²SCAN", "program": "our DFT code", "energy_above_hull_meV_per_atom": 10, "magnetic_order": "none"}, "notes_on_the_results": {"notes": ["VASP then ran HSE06 on three of the defect's structures and on the perfect cell, with the atoms held. Those are the states that were stable in r²SCAN or might become so, and the hybrid hasn't tested any other charge. The valence-band top is the perfect cell's highest level, moved by r²SCAN's step from its k-point to the true top, and the gap of 5.0 eV is HSE06's by our DFT code.", "As the Fermi level rises through the gap, the defect's charge goes from +1 to 0, then −1. (+1/0) lies 1.27 eV above the valence-band top and 3.75 eV below the conduction-band bottom. (0/−1) lies 1.36 eV above the valence-band top and 3.65 eV below the conduction-band bottom.", "Counting from the valence-band top, the study from r²SCAN's energies, in the same gap, has (+1/0) at 0.97 eV; (0/−1) at 1.37 eV.", "At a charge of −1, it has 6 O at 1.85 to 2.02 Å, where Zr had 6 O at 2.03 to 2.12 Å. At a charge of 0, with one unpaired electron and 74% of the atoms' spin on one O, it has 6 O at 1.80 to 2.03 Å, where Zr had 6 O at 2.03 to 2.12 Å. At a charge of +1, it has 6 O at 1.76 to 2.08 Å, where Zr had 6 O at 2.03 to 2.12 Å, and lies 0.3 Å off the site, and 2 O atoms have moved 0.6 to 0.7 Å off their sites, and two O have formed a bond of 1.53 Å.", "At a charge of +1, HSE06 leaves a force of 1.1 eV/Å, net of any in the perfect cell, on an atom, so that state might gain up to some tenths of an eV by relaxing.", "The charge 0 is stable by only 0.05 eV, which is within this method's error, so it may not be stable at all. In the study in r²SCAN, the last hole at a charge of +1 is bound hardly more deeply, if at all, than one that traps itself in the perfect crystal, which gains 1.06 eV with its self-interaction avoided. So it may belong or pass to the host, and that charge may not be stable. In such a compound of Ti, HSE06's gap may be too wide as well as too narrow, and the levels' depths err with it."], "on_the_method": {"known_error": "Only two deep acceptors' levels were checked, which were 0.06 and 0.13 eV deeper than measured."}}, "run_times": {"this_property": ["Our DFT code, r²SCAN single point (16 atoms, 60 k-points): 15 s on 4 vCPUs (Intel Xeon).", "Our DFT code, HSE06 single point with band energies (16 atoms, 36 k-points, bands at 2 k-points): 55 s on 16 vCPUs (AMD EPYC).", "Our DFT code, r²SCAN single point with band energies (16 atoms, 120 k-points, bands at 4 k-points): 9 s on 16 vCPUs (AMD EPYC).", "Our DFT code, r²SCAN DFPT Γ-point phonons, permittivity and Born charges with their ground state (16 atoms, 60 k-points, further k-points of its own for the field's response): 39 s on 16 vCPUs (AMD EPYC).", "pydefect, finite-size charge corrections, 10 runs: 2 to 3 s each on 4 vCPUs, summing to 21 s.", "Its runs, timed or not, include those on the perfect crystal, and the semilocal search for the defect's structures."]}}